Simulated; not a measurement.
{"formula": "Bi2Ge3Te6", "space_group": "R-3m", "property": "effective masses", "method": {"name": "r²SCAN+rVV10 without spin–orbit coupling or phonons, as the bare bands' conductivity masses, averaged over each edge's carriers at 300 K", "program": "The DFT code and BoltzTraP2 26.3.1", "known_error": "In our tests on two lead chalcogenides, of whose gaps spin–orbit coupling takes much, masses without it were about four times the measured ones or more."}, "notes": ["A carrier's mass is the harmonic mean over directions.", "The distance to the next band is the least at one k-point, among the states within 0.1 eV of the edge.", "Coordinates of k are in the reciprocal axes of the conventional cell.", "The remaining notes are on the crystal's structure and ground state.", "The ground state's two gaps alone don't show whether spin–orbit coupling has inverted the bands.", "Without spin–orbit coupling, the gap in r²SCAN+rVV10 of a compound of Pb, Bi or Po can be far wider than the real one, as it is in PbTe and Bi₂Te₃.", "With spin–orbit coupling a gap in r²SCAN+rVV10 is usually too narrow, unless the bands are inverted, so it needn't be nearer the real one than the gap without."], "caution": "Some of these results are doubtful; see the notes after them.", "values": {"electron_mass_mₑ": 0.27, "electron_masses_by_direction_mₑ": {"in the ab plane": 0.2, "along c": 0.98}, "electron_density_of_states_mass_mₑ": 1.2, "effective_density_of_conduction_states_at_300_K_per_cm3": 3.4e+19, "conduction_bottom_at": "zone-boundary point k = (0, 0, 1.5)", "distance_to_the_next_conduction_band_eV": 0.0, "hole_mass_mₑ": 0.2, "hole_masses_by_direction_mₑ": {"in the ab plane": 0.16, "along c": 0.4}, "hole_density_of_states_mass_mₑ": 0.35, "effective_density_of_valence_states_at_300_K_per_cm3": 5.3e+18, "valence_top_at": "zone-boundary point k = (0, 0, 1.5)", "distance_to_the_next_valence_band_eV": 0.07}, "structure": {"cell": {"a": 4.282, "c": 62.696}, "sites": [["Bi", "6c", 0, 0, 0.4475], ["Ge", "3a", 0, 0, 0], ["Ge", "6c", 0, 0, 0.2795], ["Te", "6c", 0, 0, 0.0803], ["Te", "6c", 0, 0, 0.191], ["Te", "6c", 0, 0, 0.3602]], "relaxed_in": "r²SCAN+rVV10", "starting_structure": "a guess, made by putting other elements into another crystal's structure, and relaxing or resizing it with learned potentials"}, "ground_state": {"method": "r²SCAN+rVV10", "program": "dft", "energy_above_hull_meV_per_atom": 43, "magnetic_order": "none"}, "notes_on_the_results": {"notes": ["Spin–orbit coupling, which is left out, takes much of HSE06's gap, so the real masses may be far from these, and even several times lighter.", "Two bands meet at the conduction bottom.", "Spin–orbit coupling may invert these bands, which would make these masses false."]}, "run_times": {"this_property": ["r²SCAN+rVV10 single point with band energies (11 atoms, 100 k-points, bands at 24 k-points): 22 s on 4 vCPUs (AMD EPYC).", "r²SCAN+rVV10 single point with band energies, 5 runs (11 atoms, 100 k-points): from 16 s (bands at 168 k-points) to 38 s (bands at 320 k-points) on 16 vCPUs (AMD EPYC), summing to 2.4 min.", "BoltzTraP2, band interpolation and Boltzmann transport (11 atoms, 8 bands, 667 irreducible k-points): 20 s on 4 vCPUs (AMD EPYC).", "Together these used 40 vCPU-minutes."]}}